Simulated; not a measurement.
{"material": "amorphous In₉₁Sn₉ oxide", "family": "amorphous oxide semiconductors", "design": {"base": "In", "second": "Sn", "second_percent": 9, "third": null, "third_percent": 0, "fourth": null, "fourth_percent": 0}, "nominal_atomic_percent": {"In": 35.76, "O": 60.71, "Sn": 3.54}, "method": "One cell of this glass, which learned potentials quenched from the melt and DFT then relaxed. One cell's values scatter about the glass's. Springs kept the hot anions from pairing. So fast a quench leaves more disorder than a real glass has, and the composition may really crystallise or unmix. VASP then calculated the cells in r²SCAN+rVV10 at one k-point, without spin. A learned potential proposes how the ions follow a strain or a field, and directions in which it slides are pinned. That can leave one cell's modulus a fifth too high. The moduli are Voigt's averages, an upper bound. Neighbours are counted within 1.32 times the cation's usual distance to its three nearest anions, and their means are over the cations. The mean bond length averages each kind of bond's median. The formation energy is from the elements' crystals and molecules, with no correction. The electrons' responses are plain r²SCAN's. The spectrum is of independent electrons on a finer mesh, with the empty bands raised by HSE06's shift. Tauc's line is fitted where α is 30,000 to 200,000 per cm, and no gap is given where it ends well below the cells' lowest transitions. The index is at 633 nm, from ε∞ in a finite field, with that spectrum's dispersion.", "check_against_measurements": {"summary": "Against measurements on dense films and bulk glasses of oxides and oxynitrides, this method's mean error, and its root-mean-square error in a change, were: density 1% low and 5% (45 cases); Young's modulus 18% low and 21% (29 cases); index 1% high and 3% (34 cases); dielectric constant κ 3% low and 37% (76 cases); Tauc gap 13% low and 23% (31 cases, and 1 with no value). Over amorphous materials of all sorts, they were 1% high and 2% for 50 bond lengths, and 1% high and 13% for 53 coordination numbers. No formation energy or thermal conductivity was compared.", "properties": {"density": {"bar": "met", "least_change_taken_as_resolved": "12%"}, "Young's modulus": {"bar": "missed, with an error in a change of 21% (23% among films), against a bar of 11% and 64% for predicting no change", "least_change_taken_as_resolved": "26%"}, "refractive index": {"bar": "missed, with an error in a change of 4.1% among films, against a bar of 3.5% and 19% for predicting no change", "least_change_taken_as_resolved": "7%"}, "dielectric constant κ": {"bar": "missed, with an error in a change of 37% (45% among films), against a bar of 15% and 90% for predicting no change", "least_change_taken_as_resolved": "57%"}, "mean bond length": {"bar": "missed, with an error in a change of 2.7% among films, against a bar of 2% and 22% for predicting no change", "least_change_taken_as_resolved": "4%"}, "mean coordination number": {"bar": "missed, with an error in a change of 13% (15% among films), against a bar of 10% and 69% for predicting no change", "least_change_taken_as_resolved": "17%"}}}, "atoms_in_the_cell": {"In": 36, "O": 60, "Sn": 3}, "density_g_per_cm3": 6.871, "youngs_modulus_gpa": 117.779, "mean_coordination": 5.641, "mean_bond_length_angstrom": 2.148, "formation_energy_ev_per_atom": -1.784, "bulk_modulus_gpa": 113.717, "shear_modulus_gpa": 44.365, "failures": [], "structure_from_the_learned_potential": {"cubic_cell_side_angstrom": 10.975, "positions_angstrom": {"In": [[6.309, 10.013, 0.456], [4.519, 2.417, 10.504], [5.196, 8.716, 3.401], [0.628, 7.05, 0.201], [4.266, 5.902, 0.955], [10.178, 7.029, 8.189], [10.205, 1.907, 7.869], [9.696, 5.695, 2.645], [3.186, 8.976, 0.658], [8.608, 9.082, 2.728], [6.491, 0.938, 3.539], [8.856, 3.302, 4.69], [6.444, 5.482, 5.23], [0.727, 1.521, 4.874], [3.42, 0.946, 2.276], [1.066, 10.133, 7.538], [7.028, 8.267, 6.314], [3.846, 4.081, 3.825], [4.612, 10.613, 8.544], [2.258, 7.003, 3.257], [10.469, 7.784, 5.379], [10.022, 4.369, 10.494], [3.017, 7.594, 6.251], [3.495, 10.801, 5.492], [6.159, 2.514, 6.537], [1.336, 1.316, 10.579], [7.428, 1.884, 9.587], [5.339, 7.459, 8.886], [8.64, 10.733, 6.096], [0.818, 4.742, 5.385], [6.922, 3.983, 1.951], [7.779, 6.978, 0.276], [0.728, 10.098, 2.636], [7.592, 4.808, 8.281], [1.164, 3.606, 2.108], [2.402, 5.405, 8.839]], "O": [[9.072, 8.535, 6.912], [10.261, 5.919, 6.398], [9.446, 7.476, 1.527], [8.437, 4.976, 0.94], [10.515, 2.901, 5.994], [5.331, 5.072, 2.568], [8.373, 0.812, 7.908], [0.915, 2.565, 8.927], [9.025, 3.309, 9.056], [7.704, 4.061, 6.3], [3.076, 8.691, 4.515], [10.629, 0.175, 6.317], [8.724, 6.113, 9.462], [2.695, 5.09, 2.248], [5.242, 10.536, 4.489], [5.91, 9.17, 7.755], [0.284, 6.506, 3.905], [2.742, 6.73, 10.656], [8.1, 2.447, 2.766], [4.633, 9.088, 10.159], [7.568, 1.504, 5.259], [3.126, 9.674, 7.27], [7.624, 10.933, 2.074], [4.881, 2.194, 3.076], [6.228, 3.206, 8.505], [2.087, 4.181, 7.038], [0.932, 8.125, 6.914], [7.709, 9.497, 4.698], [5.699, 7.379, 4.945], [3.143, 1.03, 9.362], [2.177, 0.24, 3.83], [10.791, 2.457, 0.777], [7.935, 5.091, 3.764], [6.344, 2.898, 0.297], [4.522, 1.302, 7.015], [6.618, 6.421, 7.36], [3.989, 7.622, 2.1], [2.76, 2.448, 0.914], [7.86, 9.016, 10.338], [5.793, 0.599, 10.033], [3.552, 3.729, 9.245], [8.787, 0.843, 10.718], [4.645, 10.289, 1.76], [0.426, 5.708, 9.388], [1.419, 8.273, 1.722], [0.081, 0.023, 9.211], [1.99, 1.062, 6.547], [1.993, 10.78, 0.962], [5.099, 3.948, 5.438], [10.554, 0.945, 3.226], [1.975, 3.097, 4.063], [3.682, 6.724, 7.928], [2.715, 5.862, 4.975], [5.871, 6.307, 10.555], [10.078, 10.232, 1.233], [0.183, 5.207, 1.071], [10.73, 8.371, 9.777], [10.327, 9.228, 3.938], [10.527, 3.972, 3.553], [6.778, 8.337, 1.892]], "Sn": [[9.323, 1.221, 1.676], [2.728, 2.449, 7.834], [9.612, 9.979, 10.25]]}}, "structure_relaxed_by_dft": {"cubic_cell_side_angstrom": 10.961, "positions_angstrom": {"In": [[6.3, 10.006, 0.462], [4.512, 2.42, 10.505], [5.189, 8.708, 3.401], [0.611, 7.053, 0.196], [4.256, 5.892, 0.94], [10.168, 7.012, 8.169], [10.199, 1.898, 7.865], [9.694, 5.693, 2.632], [3.185, 8.962, 0.658], [8.603, 9.064, 2.708], [6.485, 0.935, 3.548], [8.848, 3.305, 4.694], [6.424, 5.482, 5.214], [0.723, 1.513, 4.877], [3.412, 0.949, 2.29], [1.062, 10.086, 7.542], [7.011, 8.253, 6.306], [3.841, 4.081, 3.806], [4.602, 10.605, 8.54], [2.257, 6.992, 3.238], [10.459, 7.783, 5.363], [10.029, 4.344, 10.472], [3.07, 7.569, 6.215], [3.479, 10.788, 5.504], [6.143, 2.505, 6.531], [1.331, 1.316, 10.575], [7.412, 1.883, 9.573], [5.346, 7.459, 8.88], [8.627, 10.697, 6.1], [0.816, 4.737, 5.38], [6.914, 3.984, 1.957], [7.772, 6.961, 0.268], [0.729, 10.083, 2.627], [7.585, 4.801, 8.267], [1.161, 3.596, 2.104], [2.404, 5.422, 8.824]], "O": [[9.062, 8.531, 6.908], [10.223, 5.906, 6.372], [9.456, 7.471, 1.495], [8.441, 4.957, 0.936], [10.499, 2.893, 5.997], [5.33, 5.083, 2.57], [8.376, 0.767, 7.93], [0.904, 2.59, 8.941], [9.007, 3.302, 9.034], [7.683, 4.055, 6.289], [3.055, 8.693, 4.49], [10.621, 0.145, 6.302], [8.715, 6.109, 9.447], [2.692, 5.083, 2.217], [5.231, 10.529, 4.502], [5.912, 9.177, 7.745], [0.288, 6.509, 3.89], [2.735, 6.764, 10.625], [8.09, 2.448, 2.779], [4.635, 9.079, 10.149], [7.57, 1.483, 5.273], [3.126, 9.64, 7.274], [7.614, 10.918, 2.08], [4.887, 2.204, 3.061], [6.208, 3.209, 8.498], [2.087, 4.189, 7.03], [0.946, 8.08, 6.9], [7.692, 9.452, 4.679], [5.606, 7.372, 4.985], [3.131, 1.033, 9.359], [2.171, 0.236, 3.838], [10.764, 2.462, 0.771], [7.93, 5.114, 3.762], [6.341, 2.894, 0.308], [4.506, 1.3, 7.008], [6.621, 6.424, 7.35], [3.992, 7.611, 2.09], [2.753, 2.446, 0.923], [7.841, 9.002, 10.323], [5.777, 0.605, 10.033], [3.533, 3.741, 9.266], [8.767, 0.848, 10.707], [4.643, 10.283, 1.77], [0.424, 5.699, 9.372], [1.412, 8.264, 1.715], [0.092, 0.033, 9.201], [1.97, 1.065, 6.567], [1.995, 10.768, 0.964], [5.092, 3.932, 5.42], [10.559, 0.958, 3.202], [1.985, 3.073, 4.048], [3.716, 6.695, 7.9], [2.723, 5.839, 4.95], [5.866, 6.286, 10.54], [10.065, 10.217, 1.216], [0.194, 5.203, 1.067], [10.722, 8.378, 9.737], [10.308, 9.231, 3.931], [10.52, 3.972, 3.559], [6.774, 8.308, 1.891]], "Sn": [[9.304, 1.223, 1.672], [2.714, 2.459, 7.842], [9.587, 9.974, 10.215]]}}, "run_times": ["melt and quench on the learned potential PET-MAD-S 1.6, 3 runs (102 atoms): 4,280 to 5,942 s each on 16 vCPUs (AMD EPYC, Intel Xeon).", "r²SCAN+rVV10 relaxation in VASP, 6 runs (99 to 102 atoms): 509 to 4,581 s each on 16 vCPUs (AMD EPYC, Intel Xeon).", "r²SCAN response to a field in VASP, 4 runs (99 to 102 atoms): 1,507 to 3,618 s each on 16 vCPUs (AMD EPYC, Intel Xeon).", "r²SCAN+rVV10 force constants in VASP, 4 runs (99 to 102 atoms): 834 to 1,411 s each on 16 vCPUs (AMD EPYC, Intel Xeon).", "r²SCAN+rVV10 elastic constants in VASP, 6 runs (99 to 102 atoms): 1,356 to 2,676 s each on 16 vCPUs (AMD EPYC, Intel Xeon).", "HSE06 levels in VASP, 4 runs (99 to 102 atoms): 202 to 330 s each on 16 vCPUs (AMD EPYC).", "r²SCAN optical spectrum in VASP, 4 runs (99 to 102 atoms): 1,449 to 2,070 s each on 16 vCPUs (AMD EPYC).", "melt and quench on the learned potential PET-MAD-S 1.6 (with VASP's single points, to correct its pressure), 3 runs (99 atoms): 4,675 to 10,967 s each on 16 vCPUs (AMD EPYC)."]}